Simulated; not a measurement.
{"subject": "A step of wet etching: the In–O bond of In(OH)₂(H₂O)–OGa(OH)₂(H₂O), attacked in water by F⁻, with 3 further water molecules", "context": "The cluster is a free molecule that stands for one site of an oxide of In, Ga, Zn or Sn, such as IGZO or ITO, with no lattice to hold it. A metal starts with at most four neighbours here, fewer than it has in many solids, and so may react far more easily than its film. Its levels include its uptake of water, which is taken to be fast, so they aren't like for like with a nonmetal's. It can take up only the case's own few waters, which it shares with any second metal, so it may still have too few. The etchant is met in ammonium fluoride and buffered HF. Clusters and etchants are crossed systematically, so this needn't be a workable etch, and one step's rate isn't a film's etch rate.", "cluster_smiles": "[OH][Ga]([OH])(<-[OH2])[O:2][In:1]([OH])([OH])<-[OH2]", "etchant_smiles": "[F-:3]", "numbered_atoms": "1 is the centre, 2 leaves it, and 3 or an atom like it attacks. Protons on N, O, S and halogens are free to move, so the names are of the starting forms.", "total_charge": -1, "method": {"search": "A learned potential (OrbMol-v2), with a correction for the solvent that we fitted to DFT, searched at random for the complexes, intermediates and saddles, with protons passing directly or by way of the other molecules. It kept only paths on which the named etchant breaks the named bond, though a water may bind the centre too, and which leave the cluster's other bonds whole. So an attack by another of the molecules, on another bond or on a capping group may be faster. It also left out structures with a further bridge to a metal, which can be much lower. Most of that search ran on a quicker network that we taught to copy the potential, which then refined the lowest. A second search tried more of the waters on each metal, and other ways of sharing them and their protons, at the minima and saddles of the likelier paths, and a third did so again at those that then seemed to decide the barrier. DFT converged those that seemed clearly lower, and ωB97M-V chose among them. B3LYP-D4 binds each of a metal's ligands about 10 kJ/mol more weakly than ωB97M-V. That, and its liking for H₃O⁺, were then allowed for in choosing those forms, the paths and the side wells. All structures are closed shells, so no path by way of radicals, or of the solid's own electrons and holes, was searched.", "structures_and_vibrations": "B3LYP-D4 in PySCF, in a C-PCM continuum of water with SMD's radii (but at least 2 Å for metals), then converged the lowest candidates, followed each saddle downhill to both its ends by relaxations in short steps, and gave the vibrations, by differences of its forces. Its basis is def2-SVP on H to F, and def2-TZVP on heavier atoms without the main groups' f functions, with diffuse functions on N, chalcogens and halogens. Every structure, vibration and energy here is from DFT or beyond. ", "energies": "Final energies are single points by PySCF, in the def2-TZVPD basis with density fitting, in SMD's continuum of water at 25 °C, with SMD18's radii for Br and I and at least 2 Å for each metal. Elements past Kr have def2's scalar-relativistic core potentials, and there is no other relativity, no spin–orbit coupling and no counterpoise correction. The second continuum is C-PCM, with 1.2 times the van der Waals radii (1.32 Å for H, and at least 2.4 Å for metals) and no surface tensions. The values in a vacuum are on the same structures. There most ions with two or more negative charges don't bind their last electrons, which only the basis holds in. CCSD(T) is a composite estimate of its basis limit in a vacuum, with ωB97M-V's solvation energy added: Hartree–Fock in quadruple zeta, MP2's correlation extrapolated from triple and quadruple zeta (both by PySCF), and Psi4's DLPNO-CCSD(T) less its local MP2 in triple zeta, with its normal cut-offs, but for a tight one on pairs and looser ones on triples. The bases are jun-cc-pV(n+d)Z for H, B to F and Al to Cl, cc-pwCVnZ for the d block, and aug-cc-pwCVnZ less its highest diffuse shell for the heavier p block, with core potentials from Cu on. The d block's outer cores and the heavier p block's d shells are correlated, and other cores are frozen. On 14 small reactions of ours, the local approximation was 0.014 eV (0.6% of their mean size) from canonical CCSD(T) on average, and at most 0.04 eV (3%), and bound every complex a little too weakly.", "charges_and_bond_orders": "Charges, Wiberg's bond orders (both in intrinsic atomic orbitals) and frontier levels are ωB97M-V's in SMD. Atoms are numbered by their lines in that point's own structure, and angles are in degrees.", "free_energies": "A free energy adds to each method's energy the zero-point and thermal terms of a rigid rotor and harmonic oscillator, with Grimme's free-rotor entropy for soft modes, at 1 mol/L. Each state is the lowest arrangement that was found for it, with no symmetry number or entropy of conformers, so values are for one bond. Changes of conformer and of hydrogen bonds, the moves of protons away from an intermediate's centre or within the reactants' and products' complexes, and a metal's uptake of water are all taken to be fast.", "barriers_and_rates": "The barrier is the largest rise in free energy along the path, from the separate reactants, their complex, or any intermediate that is reached before that rise's top. B3LYP-D4, with estimated thermal terms, judges which minima off the path are so reached. But where such a minimum seemed deep enough to raise the barrier, and its way in lay within about 30 kJ/mol of that top, ωB97M-V at 25 °C settles it for all methods. Every method's barrier is along the path that is lowest by ωB97M-V, which needn't be its own lowest. Rates are Eyring's, with no tunnelling or recrossing. The continuum is that of pure water at 25 °C at every temperature, which is a rough stand-in for a hot or concentrated bath, and its own entropy is counted in the energy. Bringing molecules together costs a gas's entropy here, so a barrier from the separate reactants probably grows too fast with temperature, by roughly 15 kJ/mol in 100 K, and these rates give no reliable activation energy."}, "known_errors": "These calculations missed their check against measurements, in every method. On 31 measured rates of molecules in water, ωB97M-V's barriers are 13 kJ/mol (17%) off on average, which is over a hundredfold in rate. It orders 49 of 53 clearly different pairs of molecules' rates rightly, but its differences are about as far off as the measured ones are large. Against 19 etch rates of Si, Ge and their compounds, each taken as one site's barrier, it's 27 kJ/mol (30%) off, and orders only 16 of 21 clear pairs rightly, so it doesn't predict selectivities. Its 22 activation energies are 30 kJ/mol (51%) too low on average. No molecule tested an oxidation, fluoride's attack on Si, or any bond of Si or Ge but Si–O, and nothing tested HfO₂, ZrO₂, a low-k film or any III–V compound but AlN. For metals, ωB97M-V's barriers are 15 kJ/mol (29%) too low on average for eight exchanges on dissolved Al and Ga. Against nine etch rates of metals' oxides they are 44 (54%) too low, and order only 8 of 14 clear pairs rightly. In our own tests, three new searches in place of the one, with an earlier and less thorough way of following them up, moved 102 barriers by 4 kJ/mol (6%) on average, 13 of them by over 10, and by at most 26. Converging and vibrating the structures again in a triple-zeta basis on every atom moved 21 smaller cases' barriers by 1.2 kJ/mol (1.4%) on average, and by at most 4. The forces leave out the grid's response. Adding it, on a finer grid, moved 34 structures' free energies by 0.3 kJ/mol on average (0.4% of a typical barrier), and by at most 3.", "separate_reactants": {"about": "The zero of every level is the cluster alone at 1 mol/L, and the etchant together with its waters at 1 mol/L, each in the continuum. The cluster's form has OH(Ga) and OH(Ga)(In) in place of the named form's O(Ga)(In) and OH₂(Ga), since none was found that is clearly lower by ωB97M-V. Its metal has taken up no more water there, so the other levels include any that it then binds.", "cluster": {"centre": "In6", "centre's_charge": 1.69, "centre's_neighbours": [{"atoms": "In6–O5", "group": "OH(Ga), which leaves", "length_ang": 2.148, "bond_order": 0.37, "charge": -0.87, "hydrogen_bonds_accepted": 0}, {"atoms": "In6–O7", "group": "OH", "length_ang": 2.02, "bond_order": 0.67, "charge": -0.96, "hydrogen_bonds_accepted": 0, "angle_from_the_leaving_atom": 115}, {"atoms": "In6–O8", "group": "OH", "length_ang": 2.031, "bond_order": 0.64, "charge": -1.0, "hydrogen_bonds_accepted": 0, "angle_from_the_leaving_atom": 100}, {"atoms": "In6–O9", "group": "OH₂", "length_ang": 2.21, "bond_order": 0.32, "charge": -0.75, "hydrogen_bonds_accepted": 0, "angle_from_the_leaving_atom": 90}], "highest_filled_eV": -10.788, "lowest_empty_eV": -0.016}, "etchant_with_its_waters": {"molecules": "F⁻ + 3 H₂O", "highest_filled_eV": -11.043, "imaginary_modes_counted_as_real_per_cm": ["44i"]}}, "mechanism": "binding first: the metal takes a new group, beside its waters or in place of one, and the bond breaks afterwards", "lowest_path_found": [{"point": "the reactants' complex", "molecules": "GaInH₁₂O₉ + F⁻ + H₂O", "free_energy_at_25_C_kJ_per_mol": {"ωB97M-V": -33.6, "PBE0-D3(BJ)": -24.9, "r²SCAN-D4": -45.8, "LC-ωPBE-D3(BJ)": -23.1, "ωB97M-V in C-PCM": -65.9}, "energy_without_thermal_terms_by_ωB97M-V_kJ_per_mol": -117.8, "centre": "In6", "centre's_charge": 1.56, "centre's_neighbours": [{"atoms": "In6–O5", "group": "OH(Ga), which leaves", "length_ang": 2.219, "bond_order": 0.31, "charge": -0.86, "hydrogen_bonds_accepted": 0}, {"atoms": "In6–O7", "group": "OH₂", "length_ang": 2.284, "bond_order": 0.28, "charge": -0.77, "hydrogen_bonds_accepted": 0, "angle_from_the_leaving_atom": 85}, {"atoms": "In6–O8", "group": "OH", "length_ang": 2.117, "bond_order": 0.48, "charge": -0.96, "hydrogen_bonds_accepted": 1, "angle_from_the_leaving_atom": 98}, {"atoms": "In6–O9", "group": "OH₂", "length_ang": 2.293, "bond_order": 0.28, "charge": -0.77, "hydrogen_bonds_accepted": 0, "angle_from_the_leaving_atom": 89}, {"atoms": "In6–O11", "group": "OH", "length_ang": 2.091, "bond_order": 0.54, "charge": -1.02, "hydrogen_bonds_accepted": 0, "angle_from_the_leaving_atom": 96}, {"atoms": "In6–O12", "group": "OH₂", "length_ang": 2.312, "bond_order": 0.27, "charge": -0.77, "hydrogen_bonds_accepted": 0, "angle_from_the_leaving_atom": 163}]}, {"point": "saddle 1", "what": "Between the two ends of its descents, In6–F10 forms.", "unstable_mode_per_cm": "81i", "that_mode_mostly_changes": ["In6–F10"], "free_energy_at_25_C_kJ_per_mol": {"ωB97M-V": -8.4, "PBE0-D3(BJ)": -1.8, "r²SCAN-D4": -19.4, "LC-ωPBE-D3(BJ)": 0.8, "ωB97M-V in C-PCM": -32.4}, "energy_without_thermal_terms_by_ωB97M-V_kJ_per_mol": -89.4, "centre": "In6", "centre's_charge": 1.57, "centre's_neighbours": [{"atoms": "In6–O5", "group": "OH(Ga), which leaves", "length_ang": 2.158, "bond_order": 0.36, "charge": -0.88, "hydrogen_bonds_accepted": 0}, {"atoms": "In6–O7", "group": "OH", "length_ang": 2.08, "bond_order": 0.54, "charge": -0.97, "hydrogen_bonds_accepted": 1, "angle_from_the_leaving_atom": 96}, {"atoms": "In6–O8", "group": "OH", "length_ang": 2.058, "bond_order": 0.6, "charge": -0.99, "hydrogen_bonds_accepted": 0, "angle_from_the_leaving_atom": 142}, {"atoms": "In6–O9", "group": "OH₂", "length_ang": 2.274, "bond_order": 0.29, "charge": -0.77, "hydrogen_bonds_accepted": 0, "angle_from_the_leaving_atom": 88}, {"atoms": "In6–F10", "group": "F", "length_ang": 2.85, "bond_order": 0.1, "charge": -0.69, "hydrogen_bonds_accepted": 3, "angle_from_the_leaving_atom": 60}, {"atoms": "In6–O11", "group": "OH₂", "length_ang": 2.287, "bond_order": 0.27, "charge": -0.74, "hydrogen_bonds_accepted": 0, "angle_from_the_leaving_atom": 87}]}, {"point": "intermediate 1", "what": "an intermediate with the bond whole, and a new group other than water on the metal", "molecules": "GaInH₁₀O₈F⁻ + 2 H₂O", "free_energy_at_25_C_kJ_per_mol": {"ωB97M-V": -39.5, "PBE0-D3(BJ)": -28.4, "r²SCAN-D4": -49.7, "LC-ωPBE-D3(BJ)": -28.0, "ωB97M-V in C-PCM": -74.8}, "energy_without_thermal_terms_by_ωB97M-V_kJ_per_mol": -127.0, "centre": "In6", "centre's_charge": 1.57, "centre's_neighbours": [{"atoms": "In6–O5", "group": "OH(Ga), which leaves", "length_ang": 2.25, "bond_order": 0.29, "charge": -0.86, "hydrogen_bonds_accepted": 0}, {"atoms": "In6–O7", "group": "OH₂", "length_ang": 2.315, "bond_order": 0.26, "charge": -0.75, "hydrogen_bonds_accepted": 0, "angle_from_the_leaving_atom": 88}, {"atoms": "In6–O8", "group": "OH", "length_ang": 2.126, "bond_order": 0.47, "charge": -0.96, "hydrogen_bonds_accepted": 1, "angle_from_the_leaving_atom": 87}, {"atoms": "In6–O9", "group": "OH₂", "length_ang": 2.307, "bond_order": 0.26, "charge": -0.76, "hydrogen_bonds_accepted": 0, "angle_from_the_leaving_atom": 81}, {"atoms": "In6–F10", "group": "F", "length_ang": 2.089, "bond_order": 0.42, "charge": -0.74, "hydrogen_bonds_accepted": 0, "angle_from_the_leaving_atom": 170}, {"atoms": "In6–O11", "group": "OH", "length_ang": 2.121, "bond_order": 0.48, "charge": -0.97, "hydrogen_bonds_accepted": 1, "angle_from_the_leaving_atom": 91}]}, {"point": "saddle 2", "what": "Between the two ends of its descents, In6–O5 breaks.", "unstable_mode_per_cm": "131i", "that_mode_mostly_changes": ["O5–In6"], "free_energy_at_25_C_kJ_per_mol": {"ωB97M-V": -9.6, "PBE0-D3(BJ)": -1.7, "r²SCAN-D4": -21.6, "LC-ωPBE-D3(BJ)": 2.3, "ωB97M-V in C-PCM": -40.8}, "energy_without_thermal_terms_by_ωB97M-V_kJ_per_mol": -99.5, "centre": "In6", "centre's_charge": 1.59, "centre's_neighbours": [{"atoms": "In6–O5", "group": "OH(Ga), which leaves", "length_ang": 2.866, "bond_order": 0.09, "charge": -0.89, "hydrogen_bonds_accepted": 1}, {"atoms": "In6–O7", "group": "OH₂", "length_ang": 2.269, "bond_order": 0.29, "charge": -0.76, "hydrogen_bonds_accepted": 0, "angle_from_the_leaving_atom": 86}, {"atoms": "In6–O8", "group": "OH", "length_ang": 2.072, "bond_order": 0.58, "charge": -1.01, "hydrogen_bonds_accepted": 0, "angle_from_the_leaving_atom": 174}, {"atoms": "In6–O9", "group": "OH₂", "length_ang": 2.249, "bond_order": 0.31, "charge": -0.74, "hydrogen_bonds_accepted": 0, "angle_from_the_leaving_atom": 73}, {"atoms": "In6–F10", "group": "F", "length_ang": 2.11, "bond_order": 0.39, "charge": -0.7, "hydrogen_bonds_accepted": 1, "angle_from_the_leaving_atom": 86}, {"atoms": "In6–O11", "group": "OH", "length_ang": 2.095, "bond_order": 0.5, "charge": -0.95, "hydrogen_bonds_accepted": 2, "angle_from_the_leaving_atom": 66}]}, {"point": "the products' complex", "molecules": "InH₈O₅F + GaH₄O₄⁻ + H₂O", "free_energy_at_25_C_kJ_per_mol": {"ωB97M-V": -27.7, "PBE0-D3(BJ)": -18.2, "r²SCAN-D4": -38.4, "LC-ωPBE-D3(BJ)": -19.6, "ωB97M-V in C-PCM": -58.2}, "energy_without_thermal_terms_by_ωB97M-V_kJ_per_mol": -100.8, "centre": "In6", "centre's_charge": 1.57, "centre's_neighbours": [{"atoms": "In6–O5", "group": "OH(Ga), which leaves", "length_ang": 4.201, "bond_order": 0, "charge": -0.89, "hydrogen_bonds_accepted": 1}, {"atoms": "In6–O7", "group": "OH₂", "length_ang": 2.274, "bond_order": 0.28, "charge": -0.75, "hydrogen_bonds_accepted": 0}, {"atoms": "In6–O8", "group": "OH₂", "length_ang": 2.256, "bond_order": 0.3, "charge": -0.76, "hydrogen_bonds_accepted": 0}, {"atoms": "In6–O9", "group": "OH₂", "length_ang": 2.29, "bond_order": 0.26, "charge": -0.76, "hydrogen_bonds_accepted": 0}, {"atoms": "In6–F10", "group": "F", "length_ang": 2.097, "bond_order": 0.41, "charge": -0.75, "hydrogen_bonds_accepted": 0}, {"atoms": "In6–O11", "group": "OH", "length_ang": 2.109, "bond_order": 0.52, "charge": -1.03, "hydrogen_bonds_accepted": 0}, {"atoms": "In6–O12", "group": "OH", "length_ang": 2.135, "bond_order": 0.46, "charge": -0.97, "hydrogen_bonds_accepted": 1}]}], "barrier": {"at_25_C_kJ_per_mol": {"ωB97M-V": 29.9, "PBE0-D3(BJ)": 26.7, "r²SCAN-D4": 28.1, "LC-ωPBE-D3(BJ)": 30.3, "ωB97M-V in C-PCM": 33.9}, "range_over_the_methods_kJ_per_mol": 7.2, "that_range_as_percent_of_ωB97M-V's_barrier": 24, "by_ωB97M-V_it_runs": "from intermediate 1 to saddle 2", "its_parts_by_ωB97M-V_kJ_per_mol": {"energy_in_a_vacuum": -15.1, "the_continuum": 42.6, "zero_point_energy": 0.7, "thermal_enthalpy": -2.4, "minus_T_times_entropy": 4.1}, "the_same_rise_by_the_structures'_B3LYP-D4_kJ_per_mol": 29.0}, "rates": [{"celsius": 25, "barrier_by_ωB97M-V_kJ_per_mol": 29.9, "log10_of_the_rate_per_second_with_1_mol_per_L_of_etchant": {"ωB97M-V": 7.6, "PBE0-D3(BJ)": 8.1, "r²SCAN-D4": 7.9, "LC-ωPBE-D3(BJ)": 7.5, "ωB97M-V in C-PCM": 6.8}}, {"celsius": 80, "barrier_by_ωB97M-V_kJ_per_mol": 30.7, "log10_of_the_rate_per_second_with_1_mol_per_L_of_etchant": {"ωB97M-V": 8.3, "PBE0-D3(BJ)": 8.8, "r²SCAN-D4": 8.6, "LC-ωPBE-D3(BJ)": 8.3, "ωB97M-V in C-PCM": 7.7}}], "other_minima": [{"point": "intermediate 2", "what": "an intermediate with the bond whole, and a new group other than water on the metal", "molecules": "GaInH₁₀O₈F⁻ + 2 H₂O", "free_energy_at_25_C_kJ_per_mol": {"ωB97M-V": -21.7, "PBE0-D3(BJ)": -13.2, "r²SCAN-D4": -36.5, "LC-ωPBE-D3(BJ)": -12.3, "ωB97M-V in C-PCM": -53.5}, "energy_without_thermal_terms_by_ωB97M-V_kJ_per_mol": -98.0, "centre": "In6", "centre's_charge": 1.56, "centre's_neighbours": [{"atoms": "In6–O5", "group": "O(Ga), which leaves", "length_ang": 2.088, "bond_order": 0.49, "charge": -1.0, "hydrogen_bonds_accepted": 2}, {"atoms": "In6–O7", "group": "OH₂", "length_ang": 2.328, "bond_order": 0.25, "charge": -0.75, "hydrogen_bonds_accepted": 0, "angle_from_the_leaving_atom": 87}, {"atoms": "In6–O8", "group": "OH₂", "length_ang": 2.312, "bond_order": 0.26, "charge": -0.75, "hydrogen_bonds_accepted": 0, "angle_from_the_leaving_atom": 89}, {"atoms": "In6–O9", "group": "OH", "length_ang": 2.083, "bond_order": 0.56, "charge": -1.01, "hydrogen_bonds_accepted": 0, "angle_from_the_leaving_atom": 170}, {"atoms": "In6–F10", "group": "F", "length_ang": 2.123, "bond_order": 0.38, "charge": -0.71, "hydrogen_bonds_accepted": 1, "angle_from_the_leaving_atom": 96}, {"atoms": "In6–O11", "group": "OH₂", "length_ang": 2.322, "bond_order": 0.25, "charge": -0.74, "hydrogen_bonds_accepted": 0, "angle_from_the_leaving_atom": 89}]}], "ways_into_side_wells": [{"from": "intermediate 1", "to": "intermediate 2", "point": "saddle 3", "what": "Between the two ends of its descents, H22 moves from O12 to O11 and H25 moves from O5 to O12.", "unstable_mode_per_cm": "750i", "that_mode_mostly_changes": ["O12–H25", "O5–H25"], "free_energy_at_25_C_kJ_per_mol": {"ωB97M-V": -14.3, "PBE0-D3(BJ)": -10.7, "r²SCAN-D4": -36.1, "LC-ωPBE-D3(BJ)": -7.3, "ωB97M-V in C-PCM": -52.7}, "energy_without_thermal_terms_by_ωB97M-V_kJ_per_mol": -85.4, "centre": "In6", "centre's_charge": 1.58, "centre's_neighbours": [{"atoms": "In6–O5", "group": "OH(Ga), which leaves", "length_ang": 2.13, "bond_order": 0.43, "charge": -0.95, "hydrogen_bonds_accepted": 0}, {"atoms": "In6–O7", "group": "OH₂", "length_ang": 2.319, "bond_order": 0.25, "charge": -0.76, "hydrogen_bonds_accepted": 0, "angle_from_the_leaving_atom": 88}, {"atoms": "In6–O8", "group": "OH₂", "length_ang": 2.3, "bond_order": 0.27, "charge": -0.76, "hydrogen_bonds_accepted": 0, "angle_from_the_leaving_atom": 89}, {"atoms": "In6–O9", "group": "OH", "length_ang": 2.11, "bond_order": 0.49, "charge": -0.96, "hydrogen_bonds_accepted": 1, "angle_from_the_leaving_atom": 170}, {"atoms": "In6–F10", "group": "F", "length_ang": 2.087, "bond_order": 0.42, "charge": -0.73, "hydrogen_bonds_accepted": 0, "angle_from_the_leaving_atom": 94}, {"atoms": "In6–O11", "group": "OH₂", "length_ang": 2.266, "bond_order": 0.29, "charge": -0.78, "hydrogen_bonds_accepted": 0, "angle_from_the_leaving_atom": 86}], "other_changing_bonds": [{"atoms": "O5–H25", "length_ang": 1.165, "bond_order": 0.46}, {"atoms": "O11–H22", "length_ang": 1.046, "bond_order": 0.62}, {"atoms": "O12–H22", "length_ang": 1.497, "bond_order": 0.22}, {"atoms": "O12–H25", "length_ang": 1.268, "bond_order": 0.38}]}], "net_reaction": {"about": "That bond's reaction with the neutral reagent, between separate molecules in the continuum with no explicit water, each at 1 mol/L but for water, which is pure. The form of [OH][Ga]([OH])(<-[OH2])[O][In]([OH])([OH])<-[OH2] that is used has OH(Ga) and OH(Ga)(In) in place of the named form's O(Ga)(In) and OH₂(Ga), since none was found that is clearly lower by ωB97M-V. Against eight measured equilibria, ωB97M-V's net reactions are 28 kJ/mol (109%) too favourable for the four in which HF replaces a borate's OH, and 6 (47%) off on average for the rest. Against the NBS tables (Wagman et al., J. Phys. Chem. Ref. Data 11, Suppl. 2, 1982), ωB97M-V in SMD hydrates a lone HF 14 kJ/mol (43%) too weakly, and a water 4 kJ/mol (16%) too strongly, which by itself makes the side with HF too high.", "smiles": "F + [OH][Ga]([OH])(<-[OH2])[O][In]([OH])([OH])<-[OH2] >> [OH][Ga]([OH])([OH])<-[OH2] + [OH][In]([OH])(<-[OH2])[F]", "free_energy_at_25_C_kJ_per_mol": {"ωB97M-V": -8.8, "PBE0-D3(BJ)": -3.5, "r²SCAN-D4": -4.2, "LC-ωPBE-D3(BJ)": -9.8, "CCSD(T)": -8.9, "ωB97M-V in C-PCM": 1.9}, "energy_without_thermal_terms_by_ωB97M-V_kJ_per_mol": 20.1}, "other_saddles_or_held_points": {"about": "These are the structures' own B3LYP-D4 energies, with no thermal terms, above the reactants' complex. None is on the paths above.", "list": [{"between": ["the reactants' complex", "intermediate 2"], "is_a_saddle": true, "energy_kJ_per_mol": 52.7, "changing_bonds_ang": ["In–F 3.00"]}]}, "starts_in_the_search": 11552, "series": ["In(OH)₂(H₂O) bound to a metal through O, in which what changes is the group that leaves", "In(OH)₂(H₂O)–OGa(OH)₂(H₂O) with each etchant"], "structures_ang": {"the separate cluster": ["O -1.987 -0.583 0.917", "Ga -0.627 -1.515 0.079", "O 0.881 -1.516 1.182", "O -0.945 -3.170 -0.645", "O -0.030 -0.272 -1.271", "In 0.489 1.699 -0.593", "O 1.682 2.751 -1.837", "O -1.184 2.180 0.454", "O 1.909 0.827 0.859", "H -1.589 1.315 0.685", "H 0.701 -1.820 2.084", "H -1.794 -3.199 -1.111", "H 0.607 -0.650 -1.900", "H 1.179 3.491 -2.214", "H -2.852 -0.763 0.518", "H 1.988 1.332 1.686", "H 1.570 -0.108 1.108"], "the reactants' complex": ["O -0.293 1.511 2.810", "Ga 0.770 -0.021 2.739", "O -0.344 -1.491 2.515", "O 1.991 -0.236 4.099", "O 1.604 -0.038 1.029", "In 0.514 0.289 -0.876", "O -1.004 -1.203 -0.048", "O 1.328 -1.339 -1.956", "O -0.844 1.782 0.212", "F -2.949 0.441 -0.545", "O 1.676 1.909 -1.506", "O -1.174 0.569 -2.432", "O -0.537 -1.703 -3.793", "H -0.849 -1.363 0.929", "H -1.074 -1.509 3.152", "H 0.170 2.270 3.194", "H 2.348 0.614 4.397", "H -1.874 -0.720 -0.128", "H 2.168 -1.071 -2.360", "H -1.148 -0.239 -3.005", "H -1.761 1.418 0.063", "H 2.349 1.591 -2.127", "H 2.450 0.436 1.015", "H -1.047 -2.494 -3.563", "H -2.010 0.516 -1.886", "H 0.222 -1.672 -3.131", "H -0.681 1.755 1.200"], "saddle 1": ["O 0.741 2.490 -3.095", "Ga -0.419 1.690 -1.908", "O -1.673 2.814 -1.152", "O -1.150 0.158 -2.705", "O 0.470 0.946 -0.394", "In -0.707 -0.094 1.085", "O -2.239 1.310 1.184", "O -0.655 -1.699 2.372", "O -1.577 -1.364 -0.590", "F 1.735 -1.236 0.162", "O 0.554 0.982 2.660", "O 2.808 -0.360 2.324", "O 0.354 -3.249 -0.639", "H -1.981 2.376 -0.325", "H 2.472 -0.741 1.458", "H 1.043 3.351 -2.768", "H -1.899 0.362 -3.285", "H -3.101 0.870 1.140", "H -0.832 -2.508 1.869", "H 1.471 0.572 2.621", "H -0.968 -2.144 -0.691", "H 0.673 1.922 2.450", "H 1.160 0.259 -0.545", "H 0.979 -2.520 -0.351", "H 3.584 0.172 2.092", "H 0.653 -3.514 -1.521", "H -1.494 -0.846 -1.450"], "intermediate 1": ["O -1.307 -1.196 -1.484", "Ga -0.510 0.425 -1.971", "O 0.383 0.436 -3.585", "O -1.777 1.783 -1.939", "O 0.645 0.609 -0.485", "In 0.280 -0.200 1.582", "O -1.955 -0.435 1.027", "O 2.393 -0.271 1.807", "O 0.313 -2.197 0.426", "F -0.156 -1.257 3.330", "O -0.242 1.733 2.282", "O 3.010 -2.190 0.114", "O -2.375 2.238 0.724", "H -2.307 0.490 0.935", "H 1.103 -0.212 -3.595", "H -1.826 -1.617 -2.185", "H -1.514 2.535 -2.490", "H -1.970 -0.801 0.106", "H 2.622 -0.501 2.719", "H 3.332 -1.776 -0.700", "H 1.255 -2.327 0.144", "H 0.543 2.300 2.267", "H 1.024 1.499 -0.422", "H -2.112 2.189 -0.227", "H 2.894 -1.432 0.770", "H -1.527 2.217 1.249", "H -0.217 -2.039 -0.397"], "saddle 2": ["O -1.089 -1.334 -1.389", "Ga -0.319 0.258 -2.051", "O 0.379 0.047 -3.752", "O -1.658 1.553 -2.084", "O 0.992 0.621 -0.782", "In 0.280 -0.350 1.820", "O -1.838 -0.469 1.013", "O -0.374 -1.176 3.604", "O 0.581 -2.139 0.490", "F 2.355 -0.429 2.195", "O 0.177 1.734 1.636", "O 3.033 -1.104 -0.328", "O -2.238 2.154 0.515", "H -2.149 0.467 0.866", "H 1.187 -0.487 -3.738", "H -1.585 -1.851 -2.041", "H -1.421 2.299 -2.655", "H -1.784 -0.860 0.099", "H 0.389 -1.359 4.173", "H 3.080 -0.902 0.632", "H 1.492 -2.050 0.117", "H 0.730 2.180 2.295", "H 0.802 1.383 -0.202", "H -2.038 2.039 -0.450", "H 2.391 -0.414 -0.634", "H -1.348 2.208 0.948", "H -0.028 -2.018 -0.299"], "the products' complex": ["O -2.005 -0.139 -2.032", "Ga -2.141 -1.471 -0.721", "O -2.454 -0.554 0.877", "O -3.374 -2.792 -1.117", "O -0.454 -2.259 -0.571", "In 1.199 1.543 0.107", "O -0.763 1.886 -0.992", "O -0.165 0.524 1.588", "O 1.296 -0.411 -1.083", "F 0.826 3.338 1.125", "O 2.275 2.396 -1.493", "O 2.778 0.869 1.374", "O 1.714 -1.273 2.449", "H -0.653 2.559 -1.682", "H -3.176 0.087 0.800", "H -1.055 0.155 1.291", "H -4.268 -2.429 -1.200", "H -1.212 1.091 -1.442", "H 0.331 -0.227 1.995", "H 3.586 0.763 0.849", "H 2.179 -0.803 -1.004", "H 2.666 3.231 -1.194", "H -0.314 -2.675 0.292", "H 1.901 -1.288 3.399", "H -1.615 -0.467 -2.856", "H 2.258 -0.508 2.079", "H 0.640 -1.147 -0.839"], "intermediate 2": ["O -1.331 1.782 1.854", "Ga -1.599 0.015 1.248", "O -2.826 0.197 -0.180", "O -2.172 -1.167 2.555", "O 0.027 -0.534 0.599", "In 0.999 0.493 -0.937", "O -1.032 0.469 -2.075", "O 0.484 2.488 0.114", "O 1.661 1.514 -2.628", "F 2.916 0.460 -0.027", "O 1.394 -1.546 -1.975", "O 0.234 -3.022 -0.073", "O 2.074 -0.582 2.343", "H -1.799 0.380 -1.422", "H -3.356 -0.604 -0.306", "H -2.151 2.297 1.874", "H -3.008 -0.882 2.952", "H -1.192 1.283 -2.578", "H -0.250 2.334 0.796", "H 0.832 -3.460 0.551", "H 2.337 -1.717 -2.126", "H 1.074 -2.257 -1.352", "H 1.216 -0.627 1.840", "H 0.147 3.153 -0.506", "H 0.106 -2.078 0.291", "H 2.646 -0.198 1.645", "H 2.571 1.808 -2.474"], "saddle 3": ["O -2.560 -0.423 0.414", "Ga -1.325 -0.574 1.826", "O -1.909 -1.662 3.204", "O -0.886 1.110 2.523", "O 0.238 -1.147 1.003", "In 1.210 -0.020 -0.520", "O -0.881 0.369 -1.443", "O 0.892 1.879 0.738", "O 1.830 1.192 -2.133", "F 3.124 -0.334 0.252", "O 1.229 -1.937 -1.728", "O 0.238 -3.390 0.079", "O 0.055 3.094 -1.636", "H -1.608 0.123 -0.790", "H -2.253 -2.502 2.866", "H -3.319 0.135 0.636", "H -1.663 1.669 2.673", "H -0.959 1.330 -1.595", "H 0.189 1.706 1.438", "H 0.892 -3.934 0.542", "H 2.122 -2.203 -1.998", "H 0.882 -2.663 -1.060", "H 0.810 2.517 -1.960", "H 0.521 2.543 0.116", "H 0.215 -2.255 0.643", "H 0.153 3.954 -2.069", "H 2.764 1.424 -2.020"]}, "run_times": ["search by a learned potential (OrbMol-v2) plus a model of solvation (27 atoms): 962 s on 32 vCPUs (Intel Xeon).", "convergence of saddles, with the descents to their ends, by B3LYP-D4 in C-PCM water, in PySCF, 6 runs (27 atoms): 530 to 1,143 s each on 16 vCPUs (AMD EPYC, Intel Xeon).", "relaxation of the lowest candidates by B3LYP-D4 in C-PCM water, in PySCF, 6 runs (27 atoms): 285 to 677 s each on 16 vCPUs (AMD EPYC, Intel Xeon).", "search by a learned potential (OrbMol-v2) plus a model of solvation, 7 runs (10 to 27 atoms): 79 to 1,970 s each on 16 vCPUs (AMD EPYC, Intel Xeon).", "vibrations by B3LYP-D4 in C-PCM water, in PySCF, 9 runs (27 atoms): 539 to 1,819 s each on 32 vCPUs (AMD EPYC, Intel Xeon).", "def2-TZVPD single points in PySCF, in four functionals in SMD water, and in ωB97M-V also in C-PCM and a vacuum, 11 runs (27 atoms): 680 to 1,009 s each on 8 vCPUs (AMD EPYC, Intel Xeon).", "relaxation of the lowest candidates by B3LYP-D4 in C-PCM water, in PySCF, 6 runs (17 atoms): 57 to 318 s each on 8 vCPUs (AMD EPYC, Intel Xeon).", "vibrations by B3LYP-D4 in C-PCM water, in PySCF, 3 runs (17 atoms): 321 to 349 s each on 16 vCPUs (AMD EPYC, Intel Xeon).", "def2-TZVPD single points in PySCF, in four functionals in SMD water, and in ωB97M-V also in C-PCM and a vacuum, 7 runs (2 to 17 atoms): 11 to 508 s each on 4 vCPUs (AMD EPYC, Intel Xeon).", "relaxation of the lowest candidates by B3LYP-D4 in C-PCM water, in PySCF, 5 runs (2 to 10 atoms): 12 to 149 s each on 4 vCPUs (AMD EPYC, Intel Xeon).", "vibrations by B3LYP-D4 in C-PCM water, in PySCF, 4 runs (2 to 10 atoms): 7 to 166 s each on 4 vCPUs (AMD EPYC, Intel Xeon).", "search by a learned potential (OrbMol-v2) plus a model of solvation, 3 runs (2 to 10 atoms): 11 to 220 s each on 4 vCPUs (AMD EPYC)."]}